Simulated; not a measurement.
{"formula": "Ti2RhAl3", "space_group": "P6_3/mmc", "property": "Bader charges", "method": {"name": "r²SCAN, with Bader's analysis of the density", "program": "our DFT code", "known_error": "In our tests on over 100 crystals, our DFT code's and VASP's mean charges of an element differed by 0.01 e in the median, and by about 0.3 e at most, in perchlorates, where our DFT code's match a calculation with all the electrons."}, "notes": ["A Bader charge is not an oxidation state: in a salt it's usually smaller, and in an alloy it also counts how the atoms share the space.", "Our own script averages the atoms' charges, and gives any maximum of the density on a bond between two like atoms of a non-metal or metalloid to those atoms.", "Electrons between the atoms, as in an electride, count as an atom's unless the density has a maximum there.", "The remaining notes are on the crystal's structure and ground state.", "r²SCAN can give a metal moments that are too large, or that the real one lacks, and can choose the wrong order."], "structure": {"cell": {"a": 5.172, "c": 8.024}, "sites": [["Ti", "4f", "1/3", "2/3", 0.0657], ["Rh", "2a", 0, 0, 0], ["Al", "6h", 0.8312, 0.6624, 0.25]], "relaxed_in": "r²SCAN", "starting_structure": "a calculated one from the Alexandria database"}, "values": {"mean_charges_e": {"Ti": 1.16, "Rh": -3.91, "Al": 0.53}, "mean_basin_volumes_Å3": {"Ti": 12.4, "Rh": 30.8, "Al": 12.5}}, "ground_state": {"method": "r²SCAN", "program": "our DFT code", "energy_above_hull_meV_per_atom": 39, "magnetic_order": "ferromagnetic"}, "run_times": {"this_property": ["Our DFT code, r²SCAN single point with Bader charges (12 atoms, 600 k-points, spin-polarised): 37 s on 16 vCPUs (Intel Xeon)."]}}